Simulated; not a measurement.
{"formula": "Y3FeGa3Sn2", "space_group": "P-62m", "property": "Mössbauer parameters", "of": {"nucleus": "119Sn"}, "method": {"name": "r²SCAN", "program": "dft", "known_error": "These runs use the DFT code's usual PAW data, as the ground state did."}, "notes": ["The parameters are for atoms at rest. Velocities are for the γ ray of 23.87 keV. The splitting has the sign of eQVzz, for the excited level's tabulated quadrupole moment Q of −132 mb (Stone, IAEA, INDC(NDS)-0833, 2021).", "The hyperfine field rests on the calculated magnetic order, leaves out its orbital and dipolar parts, and isn't given as a value. At Sb in Pd₂MnSb it was 15% too large (Phys. Rev. C 13, OSTI 7362589).", "The isomer shift is against CaSnO₃ or SnO₂, from the density at the nucleus by a straight line that is fitted to the measured shifts of 27 sites. How well it ranks similar crystals hasn't been tested.", "Spin–orbit coupling is left out, which can move the gradients at and beside Sn. In our tests it moved some heavy elements' by next to nothing, and Bi's in Bi₂Se₃ by over half.", "The gradients are those of the magnetic state, whose order, uneven filling of the orbitals or slight distortion can give a site a gradient or an asymmetry that the structure's symmetry forbids.", "The remaining notes are on the crystal's structure and ground state.", "r²SCAN puts the magnetic metals Cr, Fe and Co too low in energy beside many of their compounds, so one that has been made can seem unstable, most of all where that element is among its competing phases.", "r²SCAN can give a metal moments that are too large, or that the real one lacks, and can choose the wrong order."], "caution": "The crystal's structure or ground state is in some doubt; see the notes after the results.", "structure": {"cell": {"a": 7.282, "c": 4.258}, "sites": [["Y", "3f", 0.3831, 0, 0], ["Fe", "1a", 0, 0, 0], ["Ga", "3g", 0.7827, 0, 0.5], ["Sn", "2d", "1/3", "2/3", 0.5]], "relaxed_in": "r²SCAN", "starting_structure": "a calculated one from the Alexandria database"}, "values": {"sites": {"Sn": {"isomer_shift_mm_per_s": 1.86, "quadrupole_splitting_mm_per_s": 1.32, "Vzz_1e21_V_per_m2": -15.9, "asymmetry": 0.05, "Vzz_axis": "along c", "contact_hyperfine_field_T": null}}}, "ground_state": {"method": "r²SCAN", "program": "dft", "energy_above_hull_meV_per_atom": 127, "magnetic_order": "antiferromagnetic"}, "notes_on_the_results": {"notes": ["At Sn the calculation gives a contact hyperfine field of zero.", "The remaining notes are on the crystal's structure and ground state.", "In its magnetic order, a distortion shifts atoms by up to 0.02 Å, which is averaged out in the structure that is given."]}, "run_times": {"this_property": ["r²SCAN single point with electric field gradients (18 atoms, 576 k-points, spin-polarised): 1.9 min on 16 vCPUs (Intel Xeon).", "r²SCAN single point with electric field gradients on a coarser k-mesh as a check (18 atoms, 240 k-points, spin-polarised): 2.4 min on 16 vCPUs (Intel Xeon).", "Together these used 69 vCPU-minutes."]}}